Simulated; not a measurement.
{"formula": "BaSrIn", "space_group": "I4mm", "property": "relaxed structure and formation energy", "method": {"name": "r²SCAN", "program": "dft", "known_error": "On alloys and other crystals with few anions or none in our tests, it missed measured formation enthalpies by 0.05 eV per atom and volumes by 1.5% on average. Its competing phases and elements may have used any of our builds. Put on one zero, their energies agreed within 0.13 meV per atom in nine of ten, but about one magnetic run in fifty ended in another state."}, "notes": ["A learned potential took the relaxation's first steps, and DFT finished it. No distortion of lower symmetry was looked for, except any that an order of spins or orbitals brings, so the crystal may be unstable against one.", "The hull is built from a list of measured and predicted phases of these elements, in the same method. Most of those were relaxed by a learned potential and then loosely by DFT, which in a few left the potential's cell as it was.", "The states at the Fermi level are averaged over about 0.1 eV.", "The formation energy is relative to bcc Ba, fcc Sr (ferromagnetic in r²SCAN, unlike the real metal; the moments lower that metal by about 8 meV per Sr atom) and tetragonal In."], "caution": "Some of these results are doubtful; see the notes after them.", "values": {"formation_energy_eV_per_atom": -0.398, "energy_above_hull_meV_per_atom": 37, "cohesive_energy_eV_per_atom": 2.47, "band_gap_eV": 0.0, "states_at_fermi_level_per_eV_per_atom": 0.58, "unenhanced_sommerfeld_coefficient_mJ_per_K2_per_mol_of_atoms": 1.37, "density_g_per_cm3": 4.23, "volume_Å3_per_atom": 44.43, "magnetic_order": "ferromagnetic", "kind_of_order_is_decided_in_this_method": false, "net_moment_μB_per_formula_unit": 0.4, "dimensions_of_bonding": 3, "is_polar": true, "nearest_neighbours_Å": {"Sr–In": 3.47, "Ba–In": 3.67}, "neighbours": {"Ba": "4 In at 3.67 Å, 5 Sr (1 at 3.94 and 4 at 4.67 Å) and 4 Ba at 4.20 Å", "Sr": "4 In at 3.47 Å, 5 Ba (1 at 3.94 and 4 at 4.67 Å) and 4 Sr at 4.20 Å", "In": "4 Sr at 3.47 Å and 4 Ba at 3.67 Å"}, "lowest_mixture_of_other_formulas": [{"formula": "Sr28In11", "space_group": "Imm2", "share_of_atoms": 0.464, "formation_energy_eV_per_atom": -0.388, "structure_is_from": "the Materials Project"}, {"formula": "Ba28In11", "space_group": "Imm2", "share_of_atoms": 0.3, "formation_energy_eV_per_atom": -0.395, "structure_is_by_analogy": true}, {"formula": "BaIn", "space_group": "Cmcm", "share_of_atoms": 0.235, "formation_energy_eV_per_atom": -0.579, "structure_is_from": "the Materials Project"}], "energy_above_that_mixture_meV_per_atom": 37}, "structure": {"cell": {"a": 4.205, "c": 15.08}, "sites": [["Ba", "2a", 0, 0, 0], ["Sr", "2a", 0, 0, 0.2612], ["In", "2a", 0, 0, 0.6423]], "relaxed_in": "r²SCAN", "before_relaxation": {"source": "a calculated one from the Alexandria database", "space_group": "I4mm", "cell": {"a": 4.192, "c": 15.065}, "sites": [["Ba", "2a", 0, 0, 0], ["Sr", "2a", 0, 0, 0.2679], ["In", "2a", 0, 0, 0.644]]}}, "notes_on_the_results": {"notes": ["Another structure of this formula, one from Alexandria in space group Pnma, lies 15 meV per atom below the crystal. That structure has a formation energy of −0.413 eV per atom and 42.0 Å³ per atom, and is listed with 12 atoms in its primitive cell. On its own mesh of k-points, that structure's gap is zero in r²SCAN.", "The magnetic order is undecided, since no order with opposed spins was tried. DFT often gives a metal weak moments that the real one lacks, so this one's may not be real."]}, "run_times": {"relaxation_and_ground_state": ["The learned potential PET-MAD, first guess at the structure, which DFT may not use (3 atoms): 9 s on 4 vCPUs (Intel Xeon).", "r²SCAN single point, 4 runs (3 atoms): from 5 s (243 k-points, light settings) to 10 s (243 k-points, spin-polarised, light settings) on 4 vCPUs (AMD EPYC), summing to 34 s.", "r²SCAN relaxation (3 atoms, 400 k-points, spin-polarised, 6 steps): 37 s on 4 vCPUs (AMD EPYC).", "r²SCAN relaxation, 2 runs (3 atoms, 1,728 k-points, 5 steps): 13 s and 28 s (spin-polarised) on 16 vCPUs (AMD EPYC).", "r²SCAN single point with band energies (3 atoms, 1,728 k-points, bands at 172 k-points, spin-polarised): 21 s on 16 vCPUs (AMD EPYC).", "Together these used 22 vCPU-minutes."]}}